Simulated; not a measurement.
{"formula": "KPrO2", "space_group": "R-3m", "property": "Seebeck coefficient against doping and temperature", "of": {"carriers": "holes"}, "method": {"name": "Boltzmann equation at a constant relaxation time, on r²SCAN's bands with spin–orbit coupling", "program": "VASP 6.6.1 and BoltzTraP2 26.3.1", "known_error": "In our only tests with gaps over 1 eV in r²SCAN, on three oxides and TiCoSb, whose gaps reach 2.2 eV, it fell short of all 14 measured coefficients, typically by a third."}, "notes": ["The bands are VASP's, with its own PAW files, since our DFT code can't give spin–orbit coupling with the PAW files that we made to hold 4f in the core. So their gap without the coupling can differ from the ground state's.", "BoltzTraP2 interpolated the bands from 213 k-points that symmetry leaves distinct, and misses further points near the edges by about 1 meV.", "Each mass is that of one parabolic band with as many holes and the same conductivity or Seebeck coefficient.", "The values without an axis are for grains of all orientations side by side.", "While one sign of carrier conducts, the coefficient depends on how the relaxation time changes with energy, and not on its length. The second set of values has scattering in proportion to the density of states, which in doped crystals missed measurements by more, nearly always falling short, and sometimes had the wrong sign.", "Doping only moves the Fermi level in the static crystal's bands, which is crude at 10²¹ per cm³. Phonon drag and polarons are left out, and whether the crystal can be so doped or so heated isn't calculated.", "The remaining notes are on the crystal's structure and ground state.", "Pr is calculated as trivalent, with its 4f electrons held in the core, so their moment and levels are left out. Its PAW file is pslibrary's, regenerated with an added f projector that was set by agreement with VASP.", "Pr's filled 4f level can really lie above the anions' bands, and narrow the gap greatly.", "The gap in r²SCAN is usually too narrow, unless a real 4f level lies inside it."], "caution": "Some of these results are doubtful; see the notes after them.", "structure": {"cell": {"a": 3.663, "c": 18.761}, "sites": [["K", "3a", 0, 0, 0], ["Pr", "3b", 0, 0, 0.5], ["O", "6c", 0, 0, 0.2316]], "relaxed_in": "r²SCAN", "starting_structure": "a measured one from the Crystallography Open Database"}, "values": {"net_doping_per_cm3": [1e+18, 1e+19, 1e+20, 1e+21], "seebeck_coefficient_microvolt_per_K": {"300 K": [765, 568, 373, 203], "600 K": [880, 682, 484, 289], "900 K": [927, 729, 531, 334]}, "seebeck_coefficient_with_scattering_by_density_of_states_microvolt_per_K": {"300 K": [646, 448, 253, 78], "600 K": [788, 590, 392, 202], "900 K": [871, 673, 475, 283]}, "seebeck_coefficient_by_axis_microvolt_per_K": {"a": {"300 K": [764, 566, 371, 201], "600 K": [880, 682, 484, 289], "900 K": [929, 731, 532, 335]}, "c": {"300 K": [777, 579, 384, 213], "600 K": [881, 683, 485, 289], "900 K": [917, 719, 521, 323]}}, "conductivity_over_relaxation_time_1e18_per_ohm_m_s": {"300 K": [0.01, 0.1, 1.0, 8.5], "600 K": [0.0052, 0.051, 0.51, 4.9], "900 K": [0.0038, 0.038, 0.38, 3.7]}, "conductivity_over_relaxation_time_by_axis_1e18_per_ohm_m_s": {"a": {"300 K": [0.013, 0.13, 1.3, 11], "600 K": [0.0066, 0.066, 0.66, 6.2], "900 K": [0.0049, 0.049, 0.49, 4.8]}, "c": {"300 K": [0.0042, 0.042, 0.41, 3.5], "600 K": [0.0022, 0.022, 0.22, 2.1], "900 K": [0.0016, 0.016, 0.16, 1.6]}}, "fermi_level_below_the_valence_band_top_eV": {"300 K": [-0.16, -0.1, -0.04, 0.03], "600 K": [-0.41, -0.29, -0.17, -0.05], "900 K": [-0.67, -0.5, -0.32, -0.14]}, "conductivity_mass_in_electron_masses": {"300 K": [2.7, 2.7, 2.8, 3.3], "600 K": [5.5, 5.5, 5.5, 5.8], "900 K": [7.4, 7.4, 7.4, 7.6]}, "seebeck_mass_in_electron_masses": {"300 K": [8.2, 8.2, 8.4, 9.8], "600 K": [10, 10, 10, 10], "900 K": [9.6, 9.6, 9.6, 9.6]}, "highest_power_factor_over_relaxation_time_1e10_W_per_m_K2_s": {"300 K": 35, "600 K": 41, "900 K": 41}, "doping_at_that_power_factor_per_cm3": {"300 K": 1e+21, "600 K": 1e+21, "900 K": 1e+21}, "seebeck_coefficient_at_that_power_factor_microvolt_per_K": {"300 K": 203, "600 K": 289, "900 K": 334}, "gap_of_these_bands_eV": 4.04}, "ground_state": {"method": "r²SCAN", "program": "our DFT code", "energy_above_hull_meV_per_atom": 0, "magnetic_order_without_4f_moments": "none"}, "notes_on_the_results": {"notes": ["The bands have a gap of 4.04 eV, against a gap of 4.09 eV without spin–orbit coupling. The 4f electrons of Pr are held in the core. That leaves out their moments, which would scatter the carriers, and their levels, which may lie in the gap and trap them.", "Within 0.3 eV of their top, the valence bands have maxima at the zone-boundary point k = (0, 0.5, 1) (3 valleys), at Γ (one valley, 0.01 eV lower), at a point near k = (0.27, 0.27, 0) (6 valleys, 0.07 eV lower), at Γ (one valley, 0.09 eV lower) and further off at other points. Here k is in the reciprocal axes of the conventional cell. Valleys with a barrier of under 15 meV between them count as one.", "The highest power factor is sought among the dopings of 10¹⁷ to 10²¹ per cm³ that give the coefficient the carriers' own sign, and leave the Fermi level within 0.5 eV of the gap. At 300, 600 and 900 K it is still rising at one of those limits.", "The remaining notes are on the crystal's structure and ground state.", "Learned potentials relaxed some other structures of this formula and put them higher, and DFT didn't calculate them, so one may still be lower."]}, "run_times": {"this_property": ["VASP, r²SCAN single point, 2 runs (4 atoms): 15 s (64 k-points, light settings) and 37 s (256 k-points) on 4 vCPUs.", "VASP, r²SCAN single point with band energies (4 atoms, 196 k-points, bands at 106 k-points): 73 s on 4 vCPUs (AMD EPYC).", "VASP, r²SCAN+SOC single point with band energies, 3 runs (4 atoms, 196 k-points): from 84 s (bands at 39 k-points) to 3.4 min (bands at 144 k-points) on 16 vCPUs, summing to 7.7 min.", "BoltzTraP2, band interpolation and Boltzmann transport (4 atoms, 6 bands, 213 irreducible k-points): 6 s on 4 vCPUs (AMD EPYC).", "BoltzTraP2, band interpolation and search for valleys (4 atoms, 6 bands, 213 irreducible k-points): 4 s on 4 vCPUs (AMD EPYC).", "Together these used 2.2 vCPU-hours."]}}